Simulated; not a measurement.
{"formula": "Sc2MgN", "space_group": "Cmcm", "property": "optical response and colour of a metal", "method": {"name": "r²SCAN", "program": "dft", "known_error": "In our tests on 21 metals, its reflectance near 633 nm missed the measured one by 4 percentage points in the median, but by 19 to 28 in copper, TiN and AuAl₂, and in an earlier test by 38 in VN."}, "notes": ["The spectrum is that of independent particles, without local fields or spin–orbit coupling. The free electrons' damping isn't calculated, but taken as 0.1 eV. The transitions between bands are smeared by 0.1 eV, and their lifetimes, which would smooth peaks and dips, are left out.", "A reflectance is a flat surface's at normal incidence, and the colour is that of its mirror reflection in daylight. They and ε are means over polarisations. The film is free-standing and has that mean ε, and the sunlight is AM1.5G. The sphere is far smaller than the wavelength, and a value for a range is a mean over photon energy.", "These are the figures of the magnetic order that is given, and can change much with that order. The plasma energy and colour can be far off if the moments are false.", "The lowest plasmon is taken as the first energy at which ε₁ rises through zero with an ε₂ under 2, or under 5 if that zero is sharp. The strongest peak of energy loss can lie far higher. Over 8 eV ε₁ often grazes zero, so the plasmon can be many eV wide, and another zero could have counted. Its energy hasn't been tested against measurement."], "caution": "The crystal's structure or ground state is in some doubt; see the notes after the results.", "structure": {"cell": {"a": 3.203, "b": 18.86, "c": 4.596}, "sites": [["Sc", "4c", 0, 0.125, 0.25], ["Sc", "4c", 0, 0.2862, 0.25], ["Mg", "4c", 0, 0.4569, 0.25], ["N", "4c", 0, 0.7051, 0.25]], "relaxed_in": "r²SCAN", "starting_structure": "a calculated one from the Alexandria database"}, "values": {"unscreened_plasma_energy_of_free_electrons_eV": 3.04, "least_unscreened_plasma_energy_over_polarisations_eV": 1.52, "polarisation_of_plasmon_and_onset": "along a", "lowest_plasmon_eV": 12.55, "interband_onset_eV": null, "reflectance_percent": {"450 nm": 45, "550 nm": 46, "633 nm": 53, "650 nm": 54}, "permittivity_at_633_nm": {"ε1": -2.4, "ε2": 14}, "interband_ε2": {"0.5 eV": 36, "0.75 eV": 34, "1 eV": 21, "1.25 eV": 18, "1.5 eV": 15, "2 eV": 13, "3 eV": 6.6, "5 eV": 8.1}, "plasmonic_quality_−ε1/ε2_at_633_nm": 0.18, "colour_CIELAB": {"L*": 74, "a*": 4, "b*": 3, "C*": 5}, "sunlight_absorbed_by_an_opaque_piece_percent": 47, "daylight_through_a_10_nm_film_percent": 36, "width_of_hyperbolic_range_eV": 0.0, "absorption_of_a_small_sphere_in_water_um2_per_um3": {"400 to 700 nm": 27, "700 to 1350 nm": 7.4}, "mean_interband_ε2_from_800_to_2500_nm": 24}, "ground_state": {"method": "r²SCAN", "program": "dft", "energy_above_hull_meV_per_atom": 59, "magnetic_order": "ferromagnetic", "kind_of_order_is_decided_in_this_method": false}, "notes_on_the_results": {"notes": ["The free electrons' plasma energy is 3.04 eV (3.9 along a, 1.5 along b and 3.2 along c). The plasmon is given for light polarised along a, where the crystal conducts best. That polarisation's ε₁ first rises through zero at 2.32 eV, but with an ε₂ of 6.0 that is too damped to count as a plasmon. The lowest zero that is sharp, or has little loss, is the plasmon at 12.55 eV. By axis, the lowest plasmons are: none under 8 eV (a zero at 2.32 eV is too damped) along a, 3.73 eV (a zero at 0.15 eV is too damped) along b and none under 8 eV (a zero at 1.15 eV is too damped) along c.", "Up to 8 eV, the mean ε₂ of the transitions between bands has a local peak of 8.4 at 4.8 eV. For light polarised along a, the ε₂ of the transitions between bands is already over 1 at 0.3 eV, the lowest energy that is looked at, so no onset is given. A clear window, in which it stays under 1 just above the plasmon, is looked for only where the plasmon lies under 5 eV.", "At 633 nm, by axis, ε is −4.7 + 7.9i along a, −2.9 + 17i along b and 0.37 + 16i along c. Depending on the polarisation, it reflects 54% along a, 55% along b and 49% along c, a contrast of 6 points.", "Between 0.5 and 5 eV, a small sphere of it in water absorbs with its most prominent peak at 3.12 eV, where its cross-section for each volume is 47 μm² per μm³ and ε is −1.9 + 5.8i for the polarisation that absorbs most. By 5 eV that cross-section has risen further, to 58. The sphere's plasmon needs ε₁ near −3.5 and a small ε₂.", "From 0.3 eV, the lowest energy that is looked at, to 2.13 eV, ε₁ is negative for one polarisation and positive for another, and that is the widest of several such stretches. But to count as hyperbolic it has to be larger in size than ε₂ in both, and no such range is 0.05 eV wide. Within that stretch it comes nearest at 1.16 eV, where ε is −18 + 20i along a, 10 + 20i along b and 0.19 + 17i along c.", "The remaining notes are on the crystal's structure and ground state.", "The magnetic order is undecided, since the lowest states are too close to rank with confidence. DFT often gives a metal weak moments that the real one lacks, so this one's may not be real."]}, "run_times": {"this_property": ["r²SCAN single point with independent-particle optics (8 atoms, 640 k-points, 62 empty bands, spin-polarised): 25 min on 16 vCPUs (AMD EPYC)."]}}